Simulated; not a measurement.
{"formula": "CaFeV(P2O7)2", "space_group": "P1", "property": "effective masses", "method": {"name": "r²SCAN+U without spin–orbit coupling or phonons, as the bare bands' conductivity masses, averaged over each edge's carriers at 300 K", "program": "The DFT code and BoltzTraP2 26.3.1"}, "notes": ["A carrier's mass is the harmonic mean over directions.", "The distance to the next band is the least at one k-point, among the states within 0.1 eV of the edge.", "A density-of-states mass is that of one band with both spins which would hold as many carriers.", "The moments are held in their order, which a real crystal may have lost at 300 K. Another order, even of nearly the same energy, can halve or double a heavy mass.", "Values are capped at 50 mₑ. A heavier mass is only rough, and the interpolation's noise can make it far too light.", "These masses can depend strongly on the U, and with the same U two codes differed by a quarter in one of our tests. Real carriers in such a crystal may hop as small polarons, which are left out.", "Coordinates of k are in the reciprocal axes of the conventional cell.", "The remaining notes are on the crystal's structure and ground state.", "In our tests on oxides, the gap in r²SCAN with a U missed measured ones by 0.5 eV on average, and was about as often too wide as too narrow.", "r²SCAN+U can choose the wrong magnetic order, or give one to a crystal that really has none."], "caution": "Some of these results are doubtful; see the notes after them.", "values": {"electron_mass_mₑ": "over 50", "electron_masses_by_direction_mₑ": {"at 11° from [11−1]": 40, "at 30° from [1−11]": 48, "at 13° from [011]": "over 50"}, "electron_density_of_states_mass_mₑ": 20, "effective_density_of_conduction_states_at_300_K_per_cm3": 2.2e+21, "conduction_bottom_at": "zone-boundary point k = (0.5, 0.5, 0)", "distance_to_the_next_conduction_band_of_its_spin_eV": 0.0, "distance_to_the_conduction_bottom_of_the_other_spin_eV": 1.62, "hole_mass_mₑ": 15, "hole_masses_by_direction_mₑ": {"at 3° from a": 6.3, "at 13° from [1−1−1]": 32, "at 11° from [01−1]": "over 50"}, "hole_density_of_states_mass_mₑ": 8.2, "effective_density_of_valence_states_at_300_K_per_cm3": 5.9e+20, "valence_top_at": "zone-boundary point k = (0.5, 0, 0)", "distance_to_the_next_valence_band_of_its_spin_eV": 0.21, "distance_to_the_valence_top_of_the_other_spin_eV": 1.73}, "structure": {"cell": {"a": 4.842, "b": 7.149, "c": 7.947, "alpha": 89.17, "beta": 88.82, "gamma": 73.11}, "sites": [["Ca", "1a", -0.0103, -0.0062, 0.0139], ["Fe", "1a", 0.012, 0.0052, 0.5646], ["V", "1a", 0.5688, 0.4749, 0.0732], ["P", "1a", 0.025, 0.6168, 0.8318], ["P", "1a", 0.1817, 0.2548, 0.2743], ["P", "1a", 0.4067, 0.2294, 0.7636], ["P", "1a", 0.5721, 0.8573, 0.3305], ["O", "1a", 0.0679, 0.2372, 0.4486], ["O", "1a", 0.1903, 0.6453, 0.9895], ["O", "1a", 0.1914, 0.1093, 0.7774], ["O", "1a", 0.235, 0.4529, 0.7198], ["O", "1a", 0.3642, 0.0345, 0.2143], ["O", "1a", 0.3749, 0.3855, 0.2626], ["O", "1a", 0.4009, 0.8448, 0.4887], ["O", "1a", 0.5454, 0.231, 0.9355], ["O", "1a", 0.6236, 0.1678, 0.6238], ["O", "1a", 0.6334, 0.6902, 0.2104], ["O", "1a", 0.7598, 0.5554, 0.8751], ["O", "1a", 0.8453, 0.9192, 0.3553], ["O", "1a", 0.9497, 0.293, 0.1392], ["O", "1a", 0.9527, 0.8107, 0.738]], "relaxed_in": "r²SCAN+U (U = 2.5 eV on Fe and 1 eV on V)", "starting_structure": "a calculated one from the Alexandria database"}, "ground_state": {"method": "r²SCAN+U", "program": "dft", "energy_above_hull_meV_per_atom": 18, "magnetic_order": "ferrimagnetic", "kind_of_order_is_decided_in_this_method": false}, "notes_on_the_results": {"notes": ["The conduction band comes within 0.02 eV of its bottom at a point near k = (0.49, 0.21, −0.28) too.", "Electrons, whose edge lies at the zone-boundary point k = (0.5, 0.5, 0): 40.1 mₑ at 11° from [11−1], 48.3 at 30° from [1−11] and 540 at 13° from [011], with a harmonic mean of 63. Their band comes within 0.02 eV of that edge at a point near k = (0.49, 0.21, −0.28), where the gap counts as direct. Their density-of-states mass, that of one band with both spins which would hold as many carriers as all their valleys do, is 19.8 mₑ. At the edge's own wavevector, the next band of its spin lies 0.04 eV higher. Among the states within 0.1 eV of the edge, that vertical distance falls to zero. The other spin's edge lies about 1.62 eV higher.", "The valence band comes within 0.02 eV of its top at a point near k = (0.49, 0.21, −0.28) too.", "Holes, whose edge lies at the zone-boundary point k = (0.5, 0, 0): 6.34 mₑ at 3° from a, 31.5 at 13° from [1−1−1] and 190 at 11° from [01−1], with a harmonic mean of 15.4. Their band comes within 0.02 eV of that edge at a point near k = (0.49, 0.21, −0.28), where the gap counts as direct. Their density-of-states mass, that of one band with both spins which would hold as many carriers as all their valleys do, is 8.23 mₑ. At the edge's own wavevector, the next band of its spin lies 0.39 eV lower. Among the states within 0.1 eV of the edge, that vertical distance falls to about 0.21 eV. The other spin's edge lies about 1.73 eV lower.", "HSE06 puts the conduction bottom at zone-boundary point k = (0.5, 0, 0), so the electrons' masses may differ from these.", "The gap of these bands, 1.36 eV, is well under HSE06's, 2.58, but HSE06 can overstate the gaps of such compounds, so either may be the nearer.", "The remaining notes are on the crystal's structure and ground state.", "The magnetic order is undecided, since the lowest states are too close to rank with confidence."], "on_the_method": {"known_error": "We have no test on magnets or on bands as narrow as its electrons' and holes', whose masses depend strongly on the functional and the U, and whose real carriers often hop as small polarons."}}, "run_times": {"this_property": ["r²SCAN+U single point with band energies, 5 runs (21 atoms, 160 k-points, spin-polarised): from 53 s (bands at 2 k-points) to 2.0 min (bands at 320 k-points) on 16 vCPUs (AMD EPYC), summing to 6.2 min.", "BoltzTraP2, band interpolation and Boltzmann transport (21 atoms, 6 bands, 234 irreducible k-points): 3 s on 4 vCPUs (Intel Xeon).", "Together these used 1.7 vCPU-hours."]}}